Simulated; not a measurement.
{"formula": "Hf2MoZn", "space_group": "P4/mmm", "property": "relaxed structure and formation energy", "method": {"name": "r²SCAN", "program": "dft", "known_error": "On alloys and other crystals with few anions or none in our tests, it missed measured formation enthalpies by 0.05 eV per atom and volumes by 1.5% on average. Its competing phases and elements may have used one too. Put on one zero, their energies agreed within 0.13 meV per atom in nine of ten, but about one magnetic run in fifty ended in another state."}, "notes": ["A learned potential took the relaxation's first steps, and DFT finished it. No distortion of lower symmetry was looked for, except any that an order of spins or orbitals brings, so the crystal may be unstable against one.", "The values with spin–orbit coupling rest on a further run, with no atom moved. All the others leave it out.", "The hull is built from a list of measured and predicted phases of these elements, in the same method. Most of those were relaxed by a learned potential and then loosely by DFT, which in a few left the potential's cell as it was.", "In our tests the cohesive energies of 22 transition metals missed by 0.4 eV per atom on average, and a compound carries its elements' errors in proportion.", "The states at the Fermi level are averaged over about 0.1 eV.", "The formation energy is relative to hcp Hf, bcc Mo and hcp Zn.", "Our list of phases has no other structure of this formula, so none was compared."], "structure": {"cell": {"a": 3.37, "c": 6.402}, "sites": [["Hf", "2g", 0, 0, 0.2405], ["Mo", "1c", 0.5, 0.5, 0], ["Zn", "1d", 0.5, 0.5, 0.5]], "relaxed_in": "r²SCAN", "before_relaxation": {"source": "a calculated one from the Open Quantum Materials Database", "space_group": "P4/mmm", "cell": {"a": 3.377, "c": 6.433}, "sites": [["Hf", "2g", 0, 0, 0.2403], ["Mo", "1c", 0.5, 0.5, 0], ["Zn", "1d", 0.5, 0.5, 0.5]]}}, "values": {"formation_energy_eV_per_atom": -0.196, "energy_above_hull_meV_per_atom": 6, "cohesive_energy_eV_per_atom": 5.15, "band_gap_eV": 0.0, "states_at_fermi_level_per_eV_per_atom": 0.81, "unenhanced_sommerfeld_coefficient_mJ_per_K2_per_mol_of_atoms": 1.92, "density_g_per_cm3": 11.83, "volume_Å3_per_atom": 18.18, "magnetic_order": "none", "formation_energy_with_spin_orbit_eV_per_atom": -0.2, "band_gap_with_spin_orbit_eV": 0.0, "states_at_fermi_level_with_spin_orbit_per_eV_per_atom": 0.81, "dimensions_of_bonding": 3, "is_polar": false, "nearest_neighbours_Å": {"Hf–Mo": 2.84, "Hf–Zn": 2.9}, "neighbours": {"Hf": "4 Mo at 2.84 Å, 4 Zn at 2.90 Å and 6 Hf (1 at 3.08, 1 at 3.32 and 4 at 3.37 Å)", "Mo": "8 Hf at 2.84 Å, 2 Zn at 3.20 Å and 4 Mo at 3.37 Å", "Zn": "8 Hf at 2.90 Å and 2 Mo at 3.20 Å"}, "shortest_distances_of_other_pairs_Å": {"Zn–Zn": 3.37}, "lowest_mixture_of_other_formulas": [{"formula": "Hf3MoZn2", "space_group": "Cmmm", "share_of_atoms": 0.5, "formation_energy_eV_per_atom": -0.22, "structure_is_from": "Alexandria"}, {"formula": "HfMo2", "space_group": "Fd-3m", "share_of_atoms": 0.25, "formation_energy_eV_per_atom": -0.166, "structure_is_from": "the Materials Project"}, {"formula": "Hf2Zn", "space_group": "I4/mmm", "share_of_atoms": 0.25, "formation_energy_eV_per_atom": -0.202, "structure_is_from": "the Materials Project"}], "energy_above_that_mixture_meV_per_atom": 6}, "notes_on_the_results": {"notes": ["The relaxed crystal is itself among the listed phases, one from OQMD.", "No lower state came from starting with parallel or opposed spins."]}, "run_times": {"relaxation_and_ground_state": ["The learned potential PET-MAD, first guess at the structure, which DFT may not use (4 atoms): 12 s on 4 vCPUs (AMD EPYC).", "r²SCAN single point, 11 runs: from 7 s (4 atoms, 432 k-points, spin-polarised, light settings) to 21 s (8 atoms, 256 k-points, spin-polarised, light settings) on 4 vCPUs (AMD EPYC), summing to 2.1 min.", "r²SCAN relaxation (4 atoms, 512 k-points, 5 steps): 12 s on 4 vCPUs (AMD EPYC).", "r²SCAN relaxation (4 atoms, 2,744 k-points, 5 steps): 17 s on 16 vCPUs (AMD EPYC).", "r²SCAN single point with band energies (4 atoms, 576 k-points, bands at 269 k-points): 16 s on 4 vCPUs (AMD EPYC).", "r²SCAN single point with density of states (4 atoms, 2,000 k-points): 18 s on 4 vCPUs (AMD EPYC).", "r²SCAN+SOC single point with density of states (4 atoms, 2,000 k-points): 23 s on 16 vCPUs (AMD EPYC).", "Together these used 23 vCPU-minutes."]}}